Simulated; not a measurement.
{"material": "MgPd", "space_group": "Pm-3m (221)", "method": "Plane-wave PAW DFT in our DFT code, on a perfect, fully ordered crystal, which may really be disordered, or stable only at another pressure or temperature. The main method, r²SCAN, relaxed it at 0 K within its space group, and searched its primitive cell for a lower electronic or magnetic state. Its Fermi surface is in r²SCAN, PBEsol, LAK (the meta-GGA of Lebeda, Aschebrock and Kümmel), HSE06 and r²SCAN with spin–orbit coupling, all from that structure and any moments, with no further search. Spin–orbit coupling is left out unless it's named. The interpolated bands were cut into sheets at a row of energies, for a thermal mean at 295 K, and Chambers's formula was summed over the electrons' semiclassical orbits on them, without magnetic breakdown. Except in any section on phonons, the scattering isn't calculated. Every state is assumed to have either the same mean free path λ or the same relaxation time, whose size then cancels from the weak-field Hall coefficient. In r²SCAN, PBEsol and r²SCAN with spin–orbit coupling the sheets are the program's coarser ones, since the run with the usual ones failed. The Hall tensors for assumed scattering in r²SCAN, PBEsol and r²SCAN with spin–orbit coupling, at 295 K, and any bands' parts of them, come instead from further runs, in which our own code summed the weak-field limit of Chambers's formula over the sheets' triangles, with no orbits. Those sheets were cut at the usual accuracy, though in r²SCAN, PBEsol and r²SCAN with spin–orbit coupling without the program's optional refinement.", "definitions": "The Hall tensor R is that of E = (R B) × J, and is negative for electrons. Its mean is a third of its trace. The Hall density is 1/|eR|, from that mean, and counts the carriers only for a single round pocket. ρλ is the resistivity times an equal path, and its mean is that of the mean conductivity. The Hall mobility is the size of the mean R over the mean resistivity, so in an anisotropic metal it mixes directions. It's left out where the anisotropy is extreme, or puts it above the mobility for every choice of axes. The ballistic conductance is per area of the named plane. x lies along a, y in the plane of a and b, and z at right angles to both.", "tests": "Our tests, as shares of a Hall tensor's largest component (or of 0.5e-10 m³/C, if that is more), for assumed scattering: in the main method, finer meshes and sheets moved about 4,000 metals' tensors at 0 K by a median 0.3%, about one in 100 by over 10%, and the worst by 56%. Our own sum over the triangles stands in for the orbits where the usual sheets failed, where ρλ differs over tenfold between directions, or where the tensors at 0 and 295 K lie very far apart. In PBEsol, VASP with BoltzTraP2 repeated 131 cells of up to 8 atoms within a median 2.5% for equal paths and 5% for equal times, though a tenth were over about 20% off, and the worst 73%. The finer settings moved the mean transverse magnetoresistance at 100 T nm by a median 0.3% of itself and up to 20%, where it's over 0.001%. HSE06's k-mesh is twice as coarse as the others', and neither it nor the phonons' meshes were tested.", "lab_check": "Our Hall coefficients missed their lab check, which was fixed beforehand for equal paths. In 15 nonmagnetic compounds at room temperature, two of them silicides and none an aluminide, the main method's differed from the measured ones by a median 59%, with one sign wrong, and 5 of 14 elements' signs were wrong too. For equal times the compounds' differed by 57%, with no sign wrong. With the phonons' own scattering they differed by 39%, with no sign wrong, in the 14 that gave a value. Most of the measurements are of films or were read off figures, and three doubtful ones were left out. Other studies of three of our worst misses, which we looked for only afterwards, differ from those used by up to tenfold and lie nearer to ours, so these figures may overstate our errors up to twofold.", "series": ["The Mg–Pd system: Hall coefficients", "Crystals in Pm-3m with 1 Pd and 1 X in the primitive cell: Hall coefficients", "Crystals in Pm-3m with 1 Mg and 1 X in the primitive cell: Hall coefficients"], "doubts": ["Some of these results are doubtful; see the notes after them."], "with_the_phonons'_scattering": {"method": "The linearised Boltzmann equation was solved at 295 K, at each functional's own 0 K lattice and without spin–orbit coupling, with harmonic phonons and their couplings from density-functional perturbation theory. It leaves out thermal expansion, anharmonicity, defects and all other scattering. The mean free path is ρλ over the resistivity, averaged over three axes.", "no_result": {"r²SCAN": "Its harmonic phonons have imaginary modes, of up to 1.5i meV, beside which the scattering has no converged value.", "PBEsol": "Its harmonic phonons have imaginary modes, of up to 1.9i meV, beside which the scattering has no converged value.", "RPBE": "Its harmonic phonons have imaginary modes, of up to 1.3i meV, beside which the scattering has no converged value."}}, "Hall_coefficient_at_295_K_for_assumed_scattering_1e-10_m3_C": {"r²SCAN": {"equal_mean_free_paths": -0.558, "equal_relaxation_times": -0.17}, "PBEsol": {"equal_mean_free_paths": -0.573, "equal_relaxation_times": -0.169}, "LAK": {"equal_mean_free_paths": -0.559, "equal_relaxation_times": -0.06}, "HSE06": {"equal_mean_free_paths": -0.604, "equal_relaxation_times": -0.198}, "r²SCAN with spin–orbit coupling": {"equal_mean_free_paths": -0.622, "equal_relaxation_times": -0.322}}, "its_mean_for_equal_paths": {"sign": "All 5 methods with a value have it negative, though they share that assumption.", "range_across_methods_1e-10_m3_C": 0.064, "as_percent_of_their_mean_size": 11.0}, "from_that_mean": {"r²SCAN": {"sign": "as of electrons", "Hall_density_1e22_per_cm3": 11.2, "Hall_density_per_atom": 1.76, "Hall_mobility_for_each_nm_of_path_cm2_V_s": 0.695}, "PBEsol": {"sign": "as of electrons", "Hall_density_1e22_per_cm3": 10.9, "Hall_density_per_atom": 1.71, "Hall_mobility_for_each_nm_of_path_cm2_V_s": 0.713}, "LAK": {"sign": "as of electrons", "Hall_density_1e22_per_cm3": 11.2, "Hall_density_per_atom": 1.75, "Hall_mobility_for_each_nm_of_path_cm2_V_s": 0.68}, "HSE06": {"sign": "as of electrons", "Hall_density_1e22_per_cm3": 10.3, "Hall_density_per_atom": 1.62, "Hall_mobility_for_each_nm_of_path_cm2_V_s": 0.746}, "r²SCAN with spin–orbit coupling": {"sign": "as of electrons", "Hall_density_1e22_per_cm3": 10.0, "Hall_density_per_atom": 1.57, "Hall_mobility_for_each_nm_of_path_cm2_V_s": 0.762}}, "by_band_in_r²SCAN_for_equal_paths": {"about": "The bands near the Fermi level, upwards in energy, but for those with next to no part. Two that a screw axis sticks together on a face of the zone count as one.", "bands": [{"percent_of_the_conductivity": 34.2, "part_of_the_mean_Hall_coefficient_1e-10_m3_C": 0.589}, {"percent_of_the_conductivity": 65.8, "part_of_the_mean_Hall_coefficient_1e-10_m3_C": -1.15}]}, "magnetoresistance": {"about": "The rise of the resistivity in a field, in % and to no finer than 0.001, for equal paths. It depends only on the field times the path. A mean is over fields and currents along x, y and z. These values have no lab check.", "transverse_mean": {"r²SCAN": {"100 T nm": 1.8, "1000 T nm": 30.0}, "PBEsol": {"100 T nm": 1.8, "1000 T nm": 30.0}, "LAK": {"100 T nm": 1.5, "1000 T nm": 29.0}, "HSE06": {"100 T nm": 1.7, "1000 T nm": 30.0}, "r²SCAN with spin–orbit coupling": {"100 T nm": 1.6, "1000 T nm": 30.0}}, "longitudinal_mean": {"r²SCAN": {"100 T nm": 0.15, "1000 T nm": 1.7}, "PBEsol": {"100 T nm": 0.15, "1000 T nm": 1.7}, "LAK": {"100 T nm": 0.16, "1000 T nm": 1.9}, "HSE06": {"100 T nm": 0.17, "1000 T nm": 1.7}, "r²SCAN with spin–orbit coupling": {"100 T nm": 0.18, "1000 T nm": 2.2}}}, "Fermi_surface": {"r²SCAN": {"rho_lambda_1e-16_ohm_m2": 8.03, "mean_speed_1e5_m_s": 9.99, "ballistic_conductance_1e15_S_m2": {"(001)": 0.876, "(110)": 0.92, "(111)": 0.995}}, "PBEsol": {"rho_lambda_1e-16_ohm_m2": 8.04, "mean_speed_1e5_m_s": 9.41, "ballistic_conductance_1e15_S_m2": {"(001)": 0.876, "(110)": 0.92, "(111)": 0.994}}, "LAK": {"rho_lambda_1e-16_ohm_m2": 8.21, "mean_speed_1e5_m_s": 9.79, "ballistic_conductance_1e15_S_m2": {"(001)": 0.859, "(110)": 0.898, "(111)": 0.971}}, "HSE06": {"rho_lambda_1e-16_ohm_m2": 8.1, "mean_speed_1e5_m_s": 11.4, "ballistic_conductance_1e15_S_m2": {"(001)": 0.874, "(110)": 0.909, "(111)": 0.985}}, "r²SCAN with spin–orbit coupling": {"rho_lambda_1e-16_ohm_m2": 8.17, "mean_speed_1e5_m_s": 9.8, "ballistic_conductance_1e15_S_m2": {"(001)": 0.859, "(110)": 0.904, "(111)": 0.981}}}, "at_0_K": {"Hall_coefficient_1e-10_m3_C": {"r²SCAN": {"equal_mean_free_paths": -0.556, "equal_relaxation_times": -0.136}}, "largest_change_of_a_component_with_finer_meshes_and_sheets_in_r²SCAN": {"equal_mean_free_paths": {"1e-10_m3_C": 0.001, "percent_of_the_largest_component": 0.2}, "equal_relaxation_times": {"1e-10_m3_C": 0.0, "percent_of_the_largest_component": 0.2}}}, "copper_calculated_likewise": {"Hall_coefficient_at_295_K_1e-10_m3_C": {"with_the_phonons'_scattering": {"r²SCAN": -0.399, "PBEsol": -0.389, "RPBE": -0.477}, "equal_mean_free_paths": {"r²SCAN": -0.357, "PBEsol": -0.358, "LAK": -0.35, "HSE06": -0.375}, "equal_relaxation_times": {"r²SCAN": -0.452, "PBEsol": -0.453, "LAK": -0.444, "HSE06": -0.472}}, "transverse_magnetoresistance_at_100_T_nm_percent": {"r²SCAN": 0.027, "PBEsol": 0.027, "LAK": 0.027, "HSE06": 0.028}}, "structure_in_r²SCAN": {"conventional_cell": {"lengths_A": [3.1544, 3.1544, 3.1544], "angles_deg": [90.0, 90.0, 90.0]}, "primitive_vectors_A": [[3.1544, 0.0, 0.0], [0.0, 3.1544, 0.0], [0.0, 0.0, 3.1544]], "fractional_sites": [["Mg", 0.0, 0.0, 0.0], ["Pd", 0.5, 0.5, 0.5]]}, "notes_on_the_results": {"doubts": ["Its lattice has imaginary harmonic phonons at 295 K in r²SCAN, PBEsol and RPBE, of up to 1.9i meV. Whether the real crystal keeps this structure wasn't calculated."]}, "run_times": ["r²SCAN relaxation of the crystal, with a search for lower electronic states, in our DFT code (2 atoms): 16 s on 32 vCPUs (Intel Xeon).", "r²SCAN Fermi sheets at 295 K, with their orbits in a magnetic field, in our DFT code, in which at least one calculation stopped for want of memory: 46 s on 16 vCPUs (AMD EPYC).", "r²SCAN Fermi sheets at 295 K, with their orbits in a magnetic field, in our DFT code (2 atoms): 53 s on 16 vCPUs (Intel Xeon).", "r²SCAN Fermi sheets at 0 K, with their orbits in a magnetic field, in our DFT code, 2 runs (2 atoms): 15 to 45 s each on 16 vCPUs (AMD EPYC 9755, Intel Xeon).", "PBEsol Fermi sheets at 295 K, with their orbits in a magnetic field, in our DFT code, in which at least one calculation stopped for want of memory: 38 s on 16 vCPUs (AMD EPYC).", "PBEsol Fermi sheets at 295 K, with their orbits in a magnetic field, in our DFT code (2 atoms): 27 s on 16 vCPUs (Intel Xeon).", "LAK Fermi sheets at 295 K, with their orbits in a magnetic field, in our DFT code (2 atoms): 128 s on 16 vCPUs (Intel Xeon).", "HSE06 Fermi sheets at 295 K, with their orbits in a magnetic field, in our DFT code (2 atoms): 82 s on 16 vCPUs (AMD EPYC).", "r²SCAN with spin–orbit coupling Fermi sheets at 295 K, with their orbits in a magnetic field, in our DFT code, in which at least one calculation stopped for want of memory: 24 s on 16 vCPUs (AMD EPYC).", "r²SCAN with spin–orbit coupling Fermi sheets at 295 K, with their orbits in a magnetic field, in our DFT code (2 atoms): 16 s on 16 vCPUs (AMD EPYC).", "r²SCAN phonons and their Hall coefficient, in our DFT code (2 atoms): 297 s on 32 vCPUs (Intel Xeon).", "PBEsol relaxation of the crystal, with a search for lower electronic states, in our DFT code (2 atoms): 9 s on 32 vCPUs (AMD EPYC).", "PBEsol phonons and their Hall coefficient, in our DFT code (2 atoms): 137 s on 32 vCPUs (AMD EPYC).", "RPBE relaxation of the crystal, with a search for lower electronic states, in our DFT code (2 atoms): 30 s on 32 vCPUs (Intel Xeon).", "RPBE phonons and their Hall coefficient, in our DFT code (2 atoms): 159 s on 32 vCPUs (AMD EPYC).", "r²SCAN Fermi sheets at 295 K, for the sum over their triangles, in our DFT code (2 atoms): 41 s on 16 vCPUs (Intel Xeon).", "PBEsol Fermi sheets at 295 K, for the sum over their triangles, in our DFT code (2 atoms): 10 s on 16 vCPUs (AMD EPYC).", "r²SCAN with spin–orbit coupling Fermi sheets at 295 K, for the sum over their triangles, in our DFT code (2 atoms): 28 s on 16 vCPUs (AMD EPYC)."]}